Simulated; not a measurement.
{"formula": "Ge4SeS3", "space_group": "P-1", "property": "infrared spectrum", "method": {"name": "r²SCAN+rVV10, from the harmonic vibrations at Γ and the Born charges, with the response to a field in r²SCAN", "program": "dft", "known_error": "In our tests of r²SCAN on 200 measured infrared and Raman lines of 41 crystals, half of the frequencies were within 1.6% and nine in ten within 7%, soft ones worst, but no intensity was compared with a measurement."}, "notes": ["By symmetry, the optical modes are 24Ag, seen in Raman spectra alone; and 21Au, seen in infrared spectra alone.", "The lines are at their harmonic, transverse frequencies. Stability away from Γ wasn't calculated. Intensities are areas, averaged over directions and for a mole of the formula as it's written. A relative one has the largest as 100, and is null where symmetry forbids the line. Only the main shares of the kinetic energy are given. A line with no motion named may still stretch bonds.", "The remaining notes are on the crystal's structure and ground state.", "The gap in r²SCAN+rVV10 is typically 20 to 30% too narrow, by our tests."], "values": {"infrared_active_lines": 21, "strongest_line_cm-1": 222, "its_intensity_km_per_mol": 788, "total_intensity_km_per_mol": 3636, "highest_polar_longitudinal_frequency_cm-1": 325, "lines": [{"frequency_cm-1": 41, "symmetry": "Ag", "relative_intensity": null, "raman_active": true, "kinetic_energy": "Ge 64%, S 18%, Se 18%"}, {"frequency_cm-1": 46, "symmetry": "Ag", "relative_intensity": null, "raman_active": true, "kinetic_energy": "Ge 64%, Se 19%, S 17%"}, {"frequency_cm-1": 63, "symmetry": "Ag", "relative_intensity": null, "raman_active": true, "kinetic_energy": "Ge 66%, Se 17%, S 17%"}, {"frequency_cm-1": 74, "symmetry": "Ag", "relative_intensity": null, "raman_active": true, "kinetic_energy": "Ge 70%, Se 19%"}, {"frequency_cm-1": 74, "symmetry": "Au", "relative_intensity": 0, "raman_active": false, "kinetic_energy": "Ge 69%, Se 22%"}, {"frequency_cm-1": 77, "symmetry": "Au", "relative_intensity": 0, "raman_active": false, "kinetic_energy": "Ge 77%, S 16%"}, {"frequency_cm-1": 77, "symmetry": "Ag", "relative_intensity": null, "raman_active": true, "kinetic_energy": "Ge 76%, S 16%"}, {"frequency_cm-1": 82, "symmetry": "Au", "relative_intensity": 0, "raman_active": false, "kinetic_energy": "Ge 53%, Se 32%, S 15%"}, {"frequency_cm-1": 82, "symmetry": "Ag", "relative_intensity": null, "raman_active": true, "kinetic_energy": "Ge 55%, Se 28%, S 17%"}, {"frequency_cm-1": 87, "symmetry": "Au", "relative_intensity": 0, "raman_active": false, "kinetic_energy": "Ge 71%, Se 17%"}, {"frequency_cm-1": 90, "symmetry": "Ag", "relative_intensity": null, "raman_active": true, "kinetic_energy": "Ge 68%, S 16%, Se 16%"}, {"frequency_cm-1": 94, "symmetry": "Au", "relative_intensity": 0, "raman_active": false, "kinetic_energy": "Ge 73%, S 25%"}, {"frequency_cm-1": 96, "symmetry": "Ag", "relative_intensity": null, "raman_active": true, "kinetic_energy": "Ge 80%, S 20%"}, {"frequency_cm-1": 107, "symmetry": "Au", "relative_intensity": 6, "raman_active": false, "kinetic_energy": "Ge 71%, S 24%"}, {"frequency_cm-1": 107, "symmetry": "Ag", "relative_intensity": null, "raman_active": true, "kinetic_energy": "Ge 78%, S 19%"}, {"frequency_cm-1": 109, "symmetry": "Au", "relative_intensity": 4, "raman_active": false, "kinetic_energy": "Ge 74%, S 16%"}, {"frequency_cm-1": 125, "symmetry": "Ag", "relative_intensity": null, "raman_active": true, "kinetic_energy": "Ge 71%, Se 16%"}, {"frequency_cm-1": 134, "symmetry": "Au", "relative_intensity": 0, "raman_active": false, "kinetic_energy": "Ge 80%"}, {"frequency_cm-1": 136, "symmetry": "Ag", "relative_intensity": null, "raman_active": true, "kinetic_energy": "Ge 81%, S 16%"}, {"frequency_cm-1": 142, "symmetry": "Ag", "relative_intensity": null, "raman_active": true, "kinetic_energy": "Ge 81%, S 17%"}, {"frequency_cm-1": 142, "symmetry": "Au", "relative_intensity": 0, "raman_active": false, "kinetic_energy": "Ge 81%, S 17%"}, {"frequency_cm-1": 178, "symmetry": "Au", "relative_intensity": 49, "raman_active": false, "kinetic_energy": "Se 54%, Ge 44%", "motion": "stretches Ge–Se"}, {"frequency_cm-1": 180, "symmetry": "Ag", "relative_intensity": null, "raman_active": true, "kinetic_energy": "Se 55%, Ge 43%", "motion": "stretches Ge–Se"}, {"frequency_cm-1": 187, "symmetry": "Au", "relative_intensity": 20, "raman_active": false, "kinetic_energy": "Ge 55%, Se 43%", "motion": "stretches Ge–Se"}, {"frequency_cm-1": 192, "symmetry": "Ag", "relative_intensity": null, "raman_active": true, "kinetic_energy": "Ge 52%, Se 45%", "motion": "stretches Ge–Se"}, {"frequency_cm-1": 197, "symmetry": "Au", "relative_intensity": 16, "raman_active": false, "kinetic_energy": "Ge 62%, Se 34%", "motion": "stretches Ge–Se"}, {"frequency_cm-1": 198, "symmetry": "Ag", "relative_intensity": null, "raman_active": true, "kinetic_energy": "Ge 57%, Se 36%", "motion": "stretches Ge–Se"}, {"frequency_cm-1": 222, "symmetry": "Au", "relative_intensity": 100, "raman_active": false, "kinetic_energy": "S 71%, Ge 29%", "motion": "stretches Ge–S"}, {"frequency_cm-1": 226, "symmetry": "Ag", "relative_intensity": null, "raman_active": true, "kinetic_energy": "S 69%, Ge 31%", "motion": "stretches Ge–S"}, {"frequency_cm-1": 232, "symmetry": "Au", "relative_intensity": 10, "raman_active": false, "kinetic_energy": "S 71%, Ge 27%", "motion": "stretches Ge–S"}, {"frequency_cm-1": 235, "symmetry": "Ag", "relative_intensity": null, "raman_active": true, "kinetic_energy": "S 77%, Ge 20%", "motion": "stretches Ge–S"}, {"frequency_cm-1": 235, "symmetry": "Au", "relative_intensity": 10, "raman_active": false, "kinetic_energy": "S 69%, Ge 30%", "motion": "stretches Ge–S"}, {"frequency_cm-1": 241, "symmetry": "Ag", "relative_intensity": null, "raman_active": true, "kinetic_energy": "S 69%, Ge 29%", "motion": "stretches Ge–S"}, {"frequency_cm-1": 253, "symmetry": "Au", "relative_intensity": 45, "raman_active": false, "kinetic_energy": "S 75%, Ge 21%", "motion": "stretches Ge–S"}, {"frequency_cm-1": 256, "symmetry": "Ag", "relative_intensity": null, "raman_active": true, "kinetic_energy": "S 82%", "motion": "stretches Ge–S"}, {"frequency_cm-1": 258, "symmetry": "Au", "relative_intensity": 62, "raman_active": false, "kinetic_energy": "S 79%, Ge 20%", "motion": "stretches Ge–S"}, {"frequency_cm-1": 262, "symmetry": "Au", "relative_intensity": 19, "raman_active": false, "kinetic_energy": "S 81%, Ge 17%", "motion": "stretches Ge–S"}, {"frequency_cm-1": 264, "symmetry": "Ag", "relative_intensity": null, "raman_active": true, "kinetic_energy": "S 84%", "motion": "stretches Ge–S"}, {"frequency_cm-1": 270, "symmetry": "Au", "relative_intensity": 26, "raman_active": false, "kinetic_energy": "S 82%, Ge 17%", "motion": "stretches Ge–S"}, {"frequency_cm-1": 272, "symmetry": "Ag", "relative_intensity": null, "raman_active": true, "kinetic_energy": "S 83%, Ge 15%", "motion": "stretches Ge–S"}, {"frequency_cm-1": 276, "symmetry": "Au", "relative_intensity": 47, "raman_active": false, "kinetic_energy": "S 82%, Ge 18%", "motion": "stretches Ge–S"}, {"frequency_cm-1": 278, "symmetry": "Ag", "relative_intensity": null, "raman_active": true, "kinetic_energy": "S 81%, Ge 18%", "motion": "stretches Ge–S"}, {"frequency_cm-1": 282, "symmetry": "Ag", "relative_intensity": null, "raman_active": true, "kinetic_energy": "S 75%, Ge 24%", "motion": "stretches Ge–S"}, {"frequency_cm-1": 290, "symmetry": "Au", "relative_intensity": 45, "raman_active": false, "kinetic_energy": "S 77%, Ge 22%", "motion": "stretches Ge–S"}, {"frequency_cm-1": 324, "symmetry": "Ag", "relative_intensity": null, "raman_active": true, "kinetic_energy": "S 72%, Ge 26%", "motion": "stretches Ge–S"}]}, "structure": {"cell": {"a": 5.772, "b": 5.772, "c": 11.264, "alpha": 101.97, "beta": 101.65, "gamma": 101.43}, "sites": [["Ge", "2i", 0.114, 0.2517, 0.117], ["Ge", "2i", 0.2436, 0.624, 0.6295], ["Ge", "2i", 0.2426, 0.8628, 0.3712], ["Ge", "2i", 0.3783, 0.2492, 0.8776], ["Se", "2i", 0.2989, 0.2984, 0.3498], ["S", "2i", 0.194, 0.2135, 0.6569], ["S", "2i", 0.2077, 0.6945, 0.1495], ["S", "2i", 0.2967, 0.8087, 0.8512]], "relaxed_in": "r²SCAN+rVV10", "starting_structure": "an ordered model of a disordered alloy, made by putting other elements into a structure from the Materials Project or the Crystallography Open Database and relaxing it with the learned potential PET-OMat"}, "ground_state": {"method": "r²SCAN+rVV10", "program": "dft", "energy_above_hull_meV_per_atom": 27, "magnetic_order": "none"}, "notes_on_the_results": {"notes": ["The Born charges, as means over directions and each element's atoms, are 2.68 for Ge, −2.66 for Se and −2.69 for S."]}, "run_times": {"this_property": ["r²SCAN+rVV10 finite-difference Γ-point phonons with their ground state (16 atoms, 84 k-points): 7.7 min on 16 vCPUs (AMD EPYC).", "r²SCAN DFPT permittivity and Born charges with their ground state (16 atoms, 84 k-points, further k-points of its own for the field's response): 2.5 min on 16 vCPUs (AMD EPYC).", "Together these used 2.7 vCPU-hours."]}}